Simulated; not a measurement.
{"series": "Core levels of the products of the adsorption of HCl on bixbyite In₂O₃(111)", "what_changes": "how the surface is ended", "about": "These values are gathered from the members' own records, and the series may have further members that aren't given here. A pair of members is compared in the methods that have both. The methods disagree on it if two put it in opposite orders, each by more than any stated margin, and it's otherwise too close to tell if one is within that margin. Signs are counted likewise. A percentage is null where the mean size is within the margin. Agreement between methods doesn't show that they're right.", "quantities": [{"quantity": "Cl 2p3/2 binding energy from the clean face's vacuum level, in eV", "methods_and_checks": ["Plane-wave PAW DFT in VASP 6.6.1, as the difference of total energies with and without a core hole, corrected on a surface for the hole's periodic images. Each functional takes the same structure, which r²SCAN+rVV10 in our DFT code relaxed, mostly from a learned potential's proposal. Each element's binding energies are tied to one measured line, so the functionals' agreement on their size shows little, and it's their changes between members that test them. The runs have a frozen core, and on our test molecules r²SCAN's 2p shifts of Al, Si, P and S were on average 6 to 7% larger than all-electron PySCF's, by up to 0.6 eV, and some metals' were off by as large a share or more. A small shift whose initial- and final-state parts nearly cancel can be off by a larger one. A member with unlike atoms of an element gives the sort that its note names. Unless the quantity names an element, that atom can be of another element from one member to the next, as the one that binds comes first. Outside metals each face has its own zero, its vacuum level, so a change of binding energy between faces includes that of their potentials, and spectra wouldn't show it as it stands. Members can differ in their site and coverage, and their own records have the known errors."], "members": [{"member": "bare bixbyite In₂O₃(111)", "note": "2p3/2 of Cl, bonded to 2 In of the surface; its sort is unchecked against measurements", "r²SCAN": 203.55, "HSE06": 203.52, "PBEsol": 203.56}, {"member": "fluorinated bixbyite In₂O₃(111), with 3.4 bridging F per nm²", "note": "2p3/2 of Cl, bonded to In of the surface; its sort is unchecked against measurements", "r²SCAN": 203.92, "HSE06": 203.92, "PBEsol": 203.94}, {"member": "hydroxylated bixbyite In₂O₃(111), with 3.4 bridging OH per nm²", "note": "2p3/2 of Cl, bonded to In of the surface; its sort is unchecked against measurements", "r²SCAN": 202.86, "HSE06": 202.83, "PBEsol": 202.87}], "agreement": {"margin": 0.1, "all methods": {"on_each_member's_sign": {"agree": 3, "disagree": 0}, "on_each_pair's_order": {"agree": 3, "disagree": 0}}, "HSE06 against r²SCAN": {"on_each_member's_sign": {"agree": 3, "disagree": 0}, "on_each_pair's_order": {"agree": 3, "disagree": 0}, "mean_difference": -0.02, "mean_absolute_difference_as_percent_of_the_mean_size": 0.0, "mean_absolute_difference_in_changes_between_members_as_percent_of_their_mean_size": 2.8}, "PBEsol against r²SCAN": {"on_each_member's_sign": {"agree": 3, "disagree": 0}, "on_each_pair's_order": {"agree": 3, "disagree": 0}, "mean_difference": 0.0133, "mean_absolute_difference_as_percent_of_the_mean_size": 0.0, "mean_absolute_difference_in_changes_between_members_as_percent_of_their_mean_size": 0.9}}}, {"quantity": "shift from free HCl's Cl bonded to H, in eV", "methods_and_checks": ["Plane-wave PAW DFT in VASP 6.6.1, as the difference of total energies with and without a core hole, corrected on a surface for the hole's periodic images. Each functional takes the same structure, which r²SCAN+rVV10 in our DFT code relaxed, mostly from a learned potential's proposal. Each element's binding energies are tied to one measured line, so the functionals' agreement on their size shows little, and it's their changes between members that test them. The runs have a frozen core, and on our test molecules r²SCAN's 2p shifts of Al, Si, P and S were on average 6 to 7% larger than all-electron PySCF's, by up to 0.6 eV, and some metals' were off by as large a share or more. A small shift whose initial- and final-state parts nearly cancel can be off by a larger one. A member with unlike atoms of an element gives the sort that its note names. Unless the quantity names an element, that atom can be of another element from one member to the next, as the one that binds comes first. Outside metals each face has its own zero, its vacuum level, so a change of binding energy between faces includes that of their potentials, and spectra wouldn't show it as it stands. Members can differ in their site and coverage, and their own records have the known errors."], "members": [{"member": "bare bixbyite In₂O₃(111)", "note": "2p3/2 of Cl, bonded to 2 In of the surface; counted from free HCl's Cl bonded to H; its sort is unchecked against measurements", "r²SCAN": -3.84, "HSE06": -3.87, "PBEsol": -3.83}, {"member": "fluorinated bixbyite In₂O₃(111), with 3.4 bridging F per nm²", "note": "2p3/2 of Cl, bonded to In of the surface; counted from free HCl's Cl bonded to H; its sort is unchecked against measurements", "r²SCAN": -3.47, "HSE06": -3.47, "PBEsol": -3.45}, {"member": "hydroxylated bixbyite In₂O₃(111), with 3.4 bridging OH per nm²", "note": "2p3/2 of Cl, bonded to In of the surface; counted from free HCl's Cl bonded to H; its sort is unchecked against measurements", "r²SCAN": -4.53, "HSE06": -4.56, "PBEsol": -4.52}], "agreement": {"margin": 0.1, "all methods": {"on_each_member's_sign": {"agree": 3, "disagree": 0}, "on_each_pair's_order": {"agree": 3, "disagree": 0}}, "HSE06 against r²SCAN": {"on_each_member's_sign": {"agree": 3, "disagree": 0}, "on_each_pair's_order": {"agree": 3, "disagree": 0}, "mean_difference": -0.02, "mean_absolute_difference_as_percent_of_the_mean_size": 0.5, "mean_absolute_difference_in_changes_between_members_as_percent_of_their_mean_size": 2.8}, "PBEsol against r²SCAN": {"on_each_member's_sign": {"agree": 3, "disagree": 0}, "on_each_pair's_order": {"agree": 3, "disagree": 0}, "mean_difference": 0.0133, "mean_absolute_difference_as_percent_of_the_mean_size": 0.3, "mean_absolute_difference_in_changes_between_members_as_percent_of_their_mean_size": 0.9}}}, {"quantity": "shift from the substrate's own line, of a surface atom that the species has changed, in eV", "methods_and_checks": ["Plane-wave PAW DFT in VASP 6.6.1, as the difference of total energies with and without a core hole, corrected on a surface for the hole's periodic images. Each functional takes the same structure, which r²SCAN+rVV10 in our DFT code relaxed, mostly from a learned potential's proposal. Each element's binding energies are tied to one measured line, so the functionals' agreement on their size shows little, and it's their changes between members that test them. The runs have a frozen core, and on our test molecules r²SCAN's 2p shifts of Al, Si, P and S were on average 6 to 7% larger than all-electron PySCF's, by up to 0.6 eV, and some metals' were off by as large a share or more. A small shift whose initial- and final-state parts nearly cancel can be off by a larger one. A member with unlike atoms of an element gives the sort that its note names. Unless the quantity names an element, that atom can be of another element from one member to the next, as the one that binds comes first. Outside metals each face has its own zero, its vacuum level, so a change of binding energy between faces includes that of their potentials, and spectra wouldn't show it as it stands. Members can differ in their site and coverage, and their own records have the known errors."], "members": [{"member": "bare bixbyite In₂O₃(111)", "note": "3d5/2 of surface In bonded to 5 O, and to Cl of the species; its sort is unchecked against measurements", "r²SCAN": 0.24, "HSE06": 0.23, "PBEsol": 0.23}, {"member": "fluorinated bixbyite In₂O₃(111), with 3.4 bridging F per nm²", "note": "3d5/2 of surface In bonded to 5 O, and to Cl of the species; its sort is unchecked against measurements", "r²SCAN": 0.93, "HSE06": 0.95, "PBEsol": 0.86}, {"member": "hydroxylated bixbyite In₂O₃(111), with 3.4 bridging OH per nm²", "note": "3d5/2 of surface In bonded to 5 O, and to Cl of the species; its sort is unchecked against measurements", "r²SCAN": 0.56, "HSE06": 0.57, "PBEsol": 0.52}], "agreement": {"margin": 0.1, "all methods": {"on_each_member's_sign": {"agree": 3, "disagree": 0}, "on_each_pair's_order": {"agree": 3, "disagree": 0}}, "HSE06 against r²SCAN": {"on_each_member's_sign": {"agree": 3, "disagree": 0}, "on_each_pair's_order": {"agree": 3, "disagree": 0}, "mean_difference": 0.00667, "mean_absolute_difference_as_percent_of_the_mean_size": 2.3, "mean_absolute_difference_in_changes_between_members_as_percent_of_their_mean_size": 4.3}, "PBEsol against r²SCAN": {"on_each_member's_sign": {"agree": 3, "disagree": 0}, "on_each_pair's_order": {"agree": 3, "disagree": 0}, "mean_difference": -0.04, "mean_absolute_difference_as_percent_of_the_mean_size": 6.9, "mean_absolute_difference_in_changes_between_members_as_percent_of_their_mean_size": 8.7}}}]}